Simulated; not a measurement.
{"formula": "Cr2SnGeO8", "space_group": "C2/m", "property": "effective masses", "method": {"name": "r²SCAN+U without spin–orbit coupling or phonons, as the bare bands' conductivity masses, averaged over each edge's carriers at 300 K", "program": "The DFT code and BoltzTraP2 26.3.1", "known_error": "We have no test on magnets, whose masses depend strongly on the functional and the U."}, "notes": ["A carrier's mass is the harmonic mean over directions.", "The distance to the next band is the least at one k-point, among the states within 0.1 eV of the edge.", "A density-of-states mass is that of one band with both spins which would hold as many carriers.", "The moments are held in their order, which a real crystal may have lost at 300 K. Another order, even of nearly the same energy, can halve or double a heavy mass.", "These masses can depend strongly on the U, and with the same U two codes differed by a quarter in one of our tests. Real carriers in such a crystal may hop as small polarons, which are left out.", "Coordinates of k are in the reciprocal axes of the conventional cell.", "The remaining notes are on the crystal's structure and ground state.", "r²SCAN+U can choose the wrong magnetic order, or give one to a crystal that really has none.", "With a U, an order of the d orbitals can distort a crystal far more than it really does."], "caution": "Some of these results are doubtful; see the notes after them.", "values": {"electron_mass_mₑ": 1.1, "electron_masses_by_direction_mₑ": {"at 12° from [101]": 0.43, "along b": 3.0, "at 8° from [10−1]": 5.4}, "electron_density_of_states_mass_mₑ": 1.8, "effective_density_of_conduction_states_at_300_K_per_cm3": 5.8e+19, "conduction_bottom_at": "near k = (0.51, 0, 0.43)", "distance_to_the_next_conduction_band_of_its_spin_eV": 0.44, "distance_to_the_conduction_bottom_of_the_other_spin_eV": 2.03, "hole_mass_mₑ": 0.97, "hole_masses_by_direction_mₑ": {"at 16° from [101]": 0.46, "along b": 2.1, "at 11° from [10−1]": 2.2}, "hole_density_of_states_mass_mₑ": 1.1, "effective_density_of_valence_states_at_300_K_per_cm3": 3.1e+19, "valence_top_at": "near k = (0.51, 0, 0.43)", "distance_to_the_next_valence_band_of_its_spin_eV": 0.37, "distance_to_the_valence_top_of_the_other_spin_eV": 0.52}, "structure": {"cell": {"a": 6.426, "b": 6.365, "c": 5.957, "beta": 91.42}, "sites": [["Cr", "4i", 0.4983, 0, 0.7432], ["Sn", "2a", 0, 0, 0], ["Ge", "2c", 0, 0, 0.5], ["O", "4i", 0.3057, 0, 0.5053], ["O", "4i", 0.3175, 0, 0.0054], ["O", "8j", 0.0008, 0.1981, 0.7323]], "relaxed_in": "r²SCAN+U (U = 1 eV on Cr)", "starting_structure": "a calculated one from the Alexandria database"}, "ground_state": {"method": "r²SCAN+U", "program": "dft", "energy_above_hull_meV_per_atom": 65, "magnetic_order": "ferromagnetic"}, "notes_on_the_results": {"notes": ["The gap of these bands, 0.18 eV, is well under HSE06's, 1.75, but HSE06 can overstate the gaps of such compounds, so either may be the nearer.", "The real crystal may be a metal, without these band edges.", "The remaining notes are on the crystal's structure and ground state.", "The crystal's relaxation began in space group Cmmm with 12 atoms in the primitive cell, and didn't keep that symmetry.", "The gap depends on the magnetic order: on the k-points of the final runs in r²SCAN+U, an order with opposed spins at +4.6 meV per Cr has a gap about 0.3 eV wider than the given order's.", "In our tests on oxides of tetravalent or pentavalent Cr, so narrow a gap in r²SCAN with a U was typically a quarter of HSE06's. So it may be several times too narrow, though the only one that we could set against measurement was too wide."]}, "run_times": {"this_property": ["r²SCAN+U single point with band energies, 6 runs (12 atoms, 384 k-points, spin-polarised): from 11 s (bands at 141 k-points) to 27 s (bands at 320 k-points) on 16 vCPUs (AMD EPYC), summing to 1.9 min.", "BoltzTraP2, band interpolation and Boltzmann transport (12 atoms, 5 bands, 628 irreducible k-points): 13 s on 4 vCPUs (AMD EPYC).", "Together these used 32 vCPU-minutes."]}}